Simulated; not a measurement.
{"formula": "Sc5Ag4Au", "space_group": "P4/mmm", "property": "electric field gradients and quadrupole couplings", "method": {"name": "r²SCAN", "program": "dft", "known_error": "These runs use's own PAW data, which differ from the ground state's."}, "notes": ["The gradients are for atoms at rest. Vzz is the tensor's principal value of largest size. A coupling is the size of eQVzz/h, for the isotope's tabulated quadrupole moment Q (Stone, IAEA, INDC(NDS)-0833, 2021). A site's number counts its element's sites in the structure's order.", "Spin–orbit coupling is left out, which can move the gradients at and beside Au. In our tests it moved some heavy elements' by next to nothing, and Bi's in Bi₂Se₃ by over half."], "caution": "Some of these results are doubtful; see the notes after them.", "structure": {"cell": {"a": 3.41, "c": 17.041}, "sites": [["Sc", "1a", 0, 0, 0], ["Sc", "2g", 0, 0, 0.2011], ["Sc", "2g", 0, 0, 0.4027], ["Ag", "2h", 0.5, 0.5, 0.1], ["Ag", "2h", 0.5, 0.5, 0.3011], ["Au", "1d", 0.5, 0.5, 0.5]], "relaxed_in": "r²SCAN", "starting_structure": "a calculated one from the Alexandria database"}, "values": {"sites": {"Sc1": {"Vzz_1e21_V_per_m2": 0.01}, "Sc2": {"Vzz_1e21_V_per_m2": -0.2, "asymmetry": 0.0, "isotope": "45Sc", "quadrupole_coupling_size_MHz": 1.08, "highest_NQR_line_MHz": 0.232}, "Sc3": {"Vzz_1e21_V_per_m2": 0.17, "asymmetry": 0.0, "isotope": "45Sc", "quadrupole_coupling_size_MHz": 0.894, "highest_NQR_line_MHz": 0.192}, "Ag1": {"Vzz_1e21_V_per_m2": -0.01}, "Ag2": {"Vzz_1e21_V_per_m2": 1.0, "asymmetry": 0.0}, "Au": {"Vzz_1e21_V_per_m2": -6.32, "asymmetry": 0.0, "Vzz_axis": "along c", "isotope": "197Au", "quadrupole_coupling_size_MHz": 83.6, "highest_NQR_line_MHz": 41.8}}}, "ground_state": {"method": "r²SCAN", "program": "dft", "energy_above_hull_meV_per_atom": 20, "magnetic_order": "none"}, "notes_on_the_results": {"notes": ["By Löwdin's projections in the DFT code, Au's d orbitals hold 9.59 electrons, and dxy + dx²−y² − (dxz + dyz)/2 − dz² is +0.01, with z along the axis of Vzz. These counts move charge from anions to cations, so they compare only between sites with like neighbours, and to about 0.03 electron. A positive imbalance makes Vzz more positive, but uneven p orbitals, which aren't counted, often outweigh it.", "The gradient at Au is less sure than the known error says. Those of linear gold(I) were 11 to 38% too small, and those of square-planar gold(III) up to 1.9 mm/s off, most of all where the measured one is near zero.", "At Sc1, Sc2, Sc3, Ag1 and Ag2, a coarser mesh of k-points may change the gradient by up to a quarter, or by 0.04 × 10²¹ V/m² where it is small.", "At Sc1 the asymmetry comes out as 0.00, and 45Sc's coupling and highest NQR line as 0.044 and 0.009 MHz. Only Vzz is given as a value, and it shows only that the gradient is near zero, since in a metal so small a one may be mostly the k-mesh's noise.", "At Ag1 the asymmetry comes out as 0.00. Only Vzz is given as a value, and it shows only that the gradient is near zero, since in a metal so small a one may be mostly the k-mesh's noise."]}, "run_times": {"this_property": ["r²SCAN single point with electric field gradients (10 atoms, 2,028 k-points): 2.2 min on 4 vCPUs (Intel Xeon).", "r²SCAN single point with electric field gradients on a coarser k-mesh as a check (10 atoms, 1,014 k-points): 39 s on 4 vCPUs (Intel Xeon).", "r²SCAN single point (10 atoms, 400 k-points): 50 s on 4 vCPUs (AMD EPYC).", "Together these used 15 vCPU-minutes."]}}